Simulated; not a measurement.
{"material": "amorphous SiO₂/largely crystalline HfO₂ with an oxide layer of 50% Ge and 50% Lu", "family": "dipole layers between amorphous silica and largely crystalline hafnia", "design": {"dopant": "Ge", "codopant": "Lu", "share": 50}, "added_cations_1e14_per_cm2": {"Ge": 3.63, "Lu": 3.63}, "method": "Learned potentials made this structure. NEP89 quenched the two films, and PET-MAD relaxed them, and then, with every mass set to 25 u, melted the middle of the stack at 5000 K, held it at 3200 K for 4.5 ps, cooled it to 1400 K in 9 ps and then to 100 K, and relaxed it. r²SCAN at 500 eV (PAW, Γ point, dipole correction) then relaxed it for up to 12 steps, towards 0.12 eV/Å. Atoms tagged 0 stayed where the potentials put them, and those tagged 2 moved as one body. The undoped stacks' and crystalline oxides' values were calculated beforehand in the DFT code, with the same PAW files. A threshold shift is the vacuum step of a blank, which is the same stack with a layer of HfO₂, less this stack's.", "check_against_measurements": "This method missed its check: for six elements, differences between mean shifts were 0.32 V off, where 0.25 was allowed and predicting no change gives 0.44. That supports a large change's direction, and not its size. The other quantities are unchecked. No measured shift was compared for Ge. No measured shift was compared for Lu.", "limits": "There is no silicon channel, gate metal or fixed charge, and the layer was put at the interface by hand. The potentials have no explicit long-range electrostatics. PET-MAD's energies favour large dipoles more than r²SCAN's do, so it probably exaggerates differences between layers. The slab's free faces can set its gap. The melt's height is fixed by an assumed volume for each oxide, which the added thickness mostly repeats.", "note": "This is one small glass. Its step scatters from glass to glass by 0.6 to 1.2 V, depending on the layer, so only the mean of many is a prediction. A state's shares are as the DFT code divides it among the atoms, and another division would give other shares.", "zero_of_the_shifts": "The blank only adds HfO₂ to HfO₂, which should shift nothing, yet its vacuum step lies 0.26 ± 0.05 V from that of the stack with no layer, for an unknown cause. So the zero of these shifts is unsure by about that much, and those from the blank were mostly more negative than the measured ones. This layer's mean shift is negative from the blank and positive from the stack with no layer, so the calculation doesn't show which way it moves a threshold.", "threshold_shift_of_all_cells_V": {"mean": -0.124, "standard_error": 0.075, "cells": 124, "mean_from_the_stack_with_no_layer": 0.142}, "r2SCAN": {"vacuum_step_hafnia_less_silica_eV": -1.295, "slab_gap_eV": 4.059, "highest_filled_state_shares": {"O": 0.96, "Si": 0.0, "Hf": 0.04, "Lu": 0.0, "Ge": 0.0}, "lowest_empty_state_shares": {"O": 0.56, "Si": 0.01, "Hf": 0.24, "Lu": 0.07, "Ge": 0.11}, "threshold_shift_V": -0.044, "largest_force_left_eV_per_angstrom": 0.066, "dopants": {"Ge": {"effective_coordination_number": 4.04, "oxygen_bond_angstrom": 1.765, "share_of_its_oxygens_on_Si": 0.24, "share_of_its_oxygens_on_Hf": 0.65}, "Lu": {"effective_coordination_number": 5.32, "oxygen_bond_angstrom": 2.214, "share_of_its_oxygens_on_Si": 0.53, "share_of_its_oxygens_on_Hf": 0.47}}, "Si_O_Si_bridges": 39, "oxygens_on_one_Si": 18, "O_O_bonds": 0}, "structure_from_the_learned_potentials": {"cell_angstrom": [10.5, 10.5, 29.0], "elements": "O Si O O O O Si O O O Si O O O Si O O Si O Si O Si O O O Si O Si Si O Si Si O O O O Si O O O O O Si O O O O O Si Si Si Si O O O O O O O O Si O O Si Si Si O O Si O Si O Hf O O O Hf Hf Hf O O O Hf Hf O O O Hf Hf O O Hf O O O O Hf O O Hf Hf Hf O O O O O O Hf O Hf O O O O O Hf O Hf Hf O Hf O Hf O O O O O O Hf O Hf O O O O O Hf Hf O O O O O O Lu O O O Ge Ge O Lu Lu Ge O Lu O O O O O O Ge O", "tags": "1010111101100101101110101000101111011100001000010010101001000001011011002222222111221221121211111221122211222111212121212121212122112212121112111111111111111111111111", "positions_angstrom": [[4.65, 4.42, 18.121], [9.276, 6.598, 8.739], [1.221, 9.878, 10.328], [2.996, 5.014, 5.022], [7.786, 1.914, 11.102], [8.295, 8.035, 12.445], [9.8, 4.974, 14.003], [7.859, 10.278, 14.077], [1.563, 6.036, 6.753], [8.835, 6.468, 10.283], [10.43, 0.232, 10.881], [9.256, 2.443, 7.306], [2.486, 1.594, 8.746], [5.286, 9.644, 13.039], [8.118, 1.306, 7.195], [8.978, 10.255, 10.222], [2.005, 5.566, 12.131], [5.619, 5.34, 8.293], [3.647, 0.088, 11.238], [2.808, 9.574, 10.283], [7.469, 2.487, 13.641], [3.418, 9.474, 7.276], [4.204, 4.201, 11.705], [8.483, 7.932, 8.221], [0.226, 1.189, 17.888], [4.455, 5.193, 5.725], [5.246, 6.572, 5.362], [1.819, 4.564, 6.089], [5.177, 0.084, 11.725], [4.248, 5.209, 7.383], [0.737, 1.762, 19.298], [1.363, 2.504, 9.55], [0.245, 7.702, 11.826], [2.343, 7.884, 13.768], [0.328, 7.123, 8.685], [5.366, 6.486, 12.378], [8.14, 8.694, 13.924], [2.015, 3.305, 10.767], [0.644, 3.569, 8.594], [4.739, 2.2, 7.439], [10.146, 8.079, 6.311], [4.772, 8.794, 6.7], [9.305, 6.938, 11.76], [6.522, 4.073, 7.774], [7.016, 1.912, 6.161], [3.622, 9.763, 8.879], [6.17, 6.789, 7.821], [6.298, 10.326, 10.58], [5.922, 2.996, 6.683], [5.887, 7.631, 6.447], [7.623, 0.646, 10.082], [8.675, 8.676, 6.795], [10.316, 0.388, 12.467], [8.685, 10.321, 6.844], [0.15, 1.651, 10.136], [0.257, 4.085, 5.986], [2.465, 3.141, 6.611], [8.447, 5.321, 14.908], [2.119, 8.528, 7.129], [7.323, 1.287, 8.61], [10.026, 3.853, 7.44], [3.101, 0.407, 6.543], [5.366, 3.873, 5.423], [5.441, 5.192, 11.471], [0.922, 7.451, 7.192], [6.809, 2.61, 12.173], [6.663, 4.173, 11.868], [9.201, 5.213, 7.84], [2.65, 4.087, 12.001], [5.49, 5.429, 9.87], [3.167, 1.871, 7.291], [7.318, 8.254, 5.957], [9.875, 2.301, 22.448], [8.52, 9.305, 23.909], [3.269, 5.801, 23.919], [8.52, 5.8, 23.91], [9.888, 5.8, 22.442], [7.218, 4.048, 23.548], [9.888, 9.302, 22.44], [9.584, 9.569, 20.149], [3.503, 1.245, 17.842], [7.194, 7.967, 17.549], [1.973, 7.551, 23.549], [7.225, 7.552, 23.54], [2.336, 5.537, 18.843], [8.461, 0.565, 21.959], [6.07, 2.303, 23.977], [0.146, 9.576, 18.384], [5.69, 9.166, 17.689], [3.212, 4.043, 21.968], [7.052, 5.15, 19.602], [1.965, 0.553, 23.556], [1.801, 2.943, 19.464], [8.675, 10.294, 17.936], [9.927, 7.61, 17.369], [1.844, 6.74, 16.728], [3.024, 10.403, 16.534], [0.817, 2.301, 23.978], [5.74, 4.049, 22.164], [3.326, 5.392, 16.753], [3.444, 4.013, 19.847], [4.635, 5.801, 22.446], [0.492, 4.049, 22.166], [6.08, 5.806, 23.968], [1.217, 9.503, 16.448], [4.423, 2.269, 20.304], [3.224, 7.553, 21.964], [5.739, 0.555, 22.164], [4.623, 2.302, 22.455], [3.374, 1.05, 14.891], [3.558, 0.493, 19.715], [4.308, 5.82, 20.389], [6.081, 9.3, 23.97], [2.631, 3.722, 16.035], [5.75, 7.553, 22.152], [8.376, 2.257, 15.994], [7.218, 0.554, 23.547], [9.402, 5.544, 12.541], [4.635, 9.303, 22.448], [0.922, 7.728, 15.288], [3.261, 2.304, 23.937], [3.31, 7.563, 19.724], [8.462, 4.042, 21.96], [8.035, 0.343, 19.928], [0.828, 5.805, 23.973], [6.306, 10.163, 19.334], [3.269, 9.304, 23.92], [4.876, 7.108, 18.262], [0.491, 0.556, 22.165], [3.21, 0.565, 21.969], [8.751, 4.149, 19.627], [6.396, 0.478, 16.705], [1.967, 4.048, 23.555], [8.512, 2.303, 23.928], [1.331, 8.002, 19.256], [0.502, 7.552, 22.155], [6.89, 5.426, 16.908], [8.475, 7.553, 21.955], [8.236, 6.95, 16.279], [0.438, 6.206, 18.534], [4.209, 9.219, 20.453], [0.827, 9.298, 23.971], [9.99, 5.648, 20.265], [4.658, 9.372, 15.799], [3.593, 9.248, 18.201], [2.944, 8.056, 10.934], [5.736, 0.622, 14.602], [9.6, 4.77, 17.952], [5.489, 1.607, 12.337], [1.525, 0.316, 19.692], [1.908, 7.294, 12.123], [3.402, 2.813, 14.778], [9.909, 2.233, 20.218], [9.369, 1.515, 13.949], [7.02, 3.848, 15.397], [7.892, 1.236, 17.275], [4.467, 6.074, 15.391], [4.886, 7.638, 14.038], [2.508, 3.202, 13.343], [0.411, 5.935, 14.664], [5.162, 2.913, 14.91], [7.752, 2.141, 18.821], [9.434, 8.248, 14.866], [7.003, 7.84, 14.772], [5.931, 5.655, 18.395], [10.123, 3.427, 13.962]]}, "structure_after_r2SCAN": {"cell_angstrom": [10.5, 10.5, 29.0], "elements": "O Si O O O O Si O O O Si O O O Si O O Si O Si O Si O O O Si O Si Si O Si Si O O O O Si O O O O O Si O O O O O Si Si Si Si O O O O O O O O Si O O Si Si Si O O Si O Si O Hf O O O Hf Hf Hf O O O Hf Hf O O O Hf Hf O O Hf O O O O Hf O O Hf Hf Hf O O O O O O Hf O Hf O O O O O Hf O Hf Hf O Hf O Hf O O O O O O Hf O Hf O O O O O Hf Hf O O O O O O Lu O O O Ge Ge O Lu Lu Ge O Lu O O O O O O Ge O", "tags": "1010111101100101101110101000101111011100001000010010101001000001011011002222222111221221121211111221122211222111212121212121212122112212121112111111111111111111111111", "positions_angstrom": [[4.972, 3.952, 18.036], [9.276, 6.598, 8.739], [1.203, 9.728, 10.223], [2.996, 5.014, 5.022], [7.755, 1.771, 11.106], [8.376, 7.822, 12.475], [9.866, 4.698, 13.897], [7.993, 10.014, 14.089], [1.563, 6.036, 6.753], [8.868, 6.408, 10.274], [10.387, 0.086, 10.701], [9.256, 2.443, 7.306], [2.486, 1.594, 8.746], [5.374, 9.411, 12.98], [8.118, 1.306, 7.195], [8.897, 10.095, 10.156], [2.043, 5.339, 11.976], [5.619, 5.34, 8.293], [3.613, -0.106, 11.293], [2.792, 9.445, 10.252], [7.53, 2.262, 13.641], [3.418, 9.474, 7.276], [4.088, 3.942, 11.157], [8.483, 7.932, 8.221], [0.897, 0.663, 17.684], [4.455, 5.193, 5.725], [5.246, 6.572, 5.362], [1.819, 4.564, 6.089], [5.166, -0.103, 11.71], [4.248, 5.209, 7.383], [1.162, 1.268, 19.167], [1.27, 2.4, 9.511], [0.332, 7.48, 11.887], [2.51, 7.582, 13.709], [0.328, 7.123, 8.685], [5.073, 6.173, 12.364], [8.276, 8.427, 13.974], [1.737, 2.956, 10.942], [0.644, 3.569, 8.594], [4.739, 2.2, 7.439], [10.146, 8.079, 6.311], [4.772, 8.794, 6.7], [9.38, 6.748, 11.764], [6.522, 4.073, 7.774], [7.016, 1.912, 6.161], [3.622, 9.763, 8.879], [6.17, 6.789, 7.821], [6.236, 10.227, 10.502], [5.922, 2.996, 6.683], [5.887, 7.631, 6.447], [7.579, 0.542, 10.041], [8.675, 8.676, 6.795], [10.353, 0.28, 12.281], [8.685, 10.321, 6.844], [0.03, 1.437, 9.817], [0.257, 4.085, 5.986], [2.465, 3.141, 6.611], [8.578, 5.013, 14.899], [2.119, 8.528, 7.129], [7.323, 1.287, 8.61], [10.026, 3.853, 7.44], [3.101, 0.407, 6.543], [5.366, 3.873, 5.423], [5.324, 4.957, 11.378], [0.922, 7.451, 7.192], [6.788, 2.415, 12.216], [6.488, 3.963, 11.966], [9.201, 5.213, 7.84], [2.666, 3.848, 11.888], [5.651, 5.428, 9.873], [3.167, 1.871, 7.291], [7.318, 8.254, 5.957], [10.283, 1.792, 22.349], [8.928, 8.796, 23.809], [3.677, 5.292, 23.819], [8.928, 5.292, 23.811], [10.296, 5.291, 22.342], [7.626, 3.539, 23.448], [10.295, 8.793, 22.34], [9.889, 9.076, 20.046], [3.941, 0.848, 17.842], [7.417, 7.73, 17.561], [2.381, 7.042, 23.449], [7.633, 7.042, 23.44], [2.68, 5.151, 18.86], [8.869, 0.056, 21.859], [6.478, 1.794, 23.877], [0.483, 9.07, 18.319], [5.867, 8.864, 17.604], [3.619, 3.534, 21.868], [7.426, 4.718, 19.565], [2.373, 0.044, 23.456], [2.141, 2.513, 19.367], [9.084, 10.05, 17.873], [10.134, 7.165, 17.366], [1.99, 6.234, 16.65], [3.132, 10.167, 16.536], [1.225, 1.792, 23.878], [6.148, 3.54, 22.064], [3.633, 5.1, 16.763], [3.809, 3.502, 19.739], [5.043, 5.292, 22.346], [0.9, 3.54, 22.066], [6.488, 5.297, 23.869], [1.484, 8.984, 16.404], [4.798, 1.804, 20.24], [3.632, 7.044, 21.865], [6.147, 0.046, 22.064], [5.031, 1.794, 22.356], [3.39, 0.809, 14.88], [3.96, -0.002, 19.674], [4.82, 5.334, 20.229], [6.489, 8.791, 23.87], [2.852, 3.446, 16.083], [6.158, 7.044, 22.052], [8.583, 1.972, 15.977], [7.626, 0.045, 23.448], [9.394, 5.308, 12.47], [5.043, 8.794, 22.348], [1.1, 7.324, 15.226], [3.669, 1.795, 23.837], [3.6, 7.104, 19.641], [8.87, 3.533, 21.86], [8.381, -0.089, 19.839], [1.236, 5.296, 23.873], [6.583, 9.882, 19.211], [3.677, 8.795, 23.82], [5.073, 6.678, 18.136], [0.899, 0.046, 22.065], [3.618, 0.056, 21.87], [9.081, 3.668, 19.552], [6.68, 0.099, 16.632], [2.375, 3.539, 23.455], [8.92, 1.794, 23.828], [1.627, 7.542, 19.186], [0.91, 7.043, 22.056], [7.121, 5.146, 16.984], [8.883, 7.044, 21.855], [8.382, 6.661, 16.294], [0.73, 5.724, 18.443], [4.644, 8.69, 20.343], [1.235, 8.79, 23.872], [10.356, 5.147, 20.199], [4.771, 9.156, 15.747], [3.792, 8.859, 18.156], [2.942, 7.897, 10.819], [5.874, 0.336, 14.591], [9.951, 4.251, 17.894], [5.493, 1.388, 12.39], [1.909, -0.147, 19.673], [2.018, 7.061, 12.05], [3.564, 2.561, 14.784], [10.28, 1.657, 20.045], [9.443, 1.277, 13.853], [7.157, 3.552, 15.478], [8.128, 0.894, 17.227], [4.676, 5.798, 15.342], [4.945, 7.415, 14.015], [2.852, 3.15, 13.326], [0.534, 5.617, 14.503], [5.317, 2.563, 14.982], [8.029, 1.775, 18.791], [9.587, 7.958, 14.884], [7.117, 7.581, 14.793], [6.145, 5.245, 18.522], [10.231, 3.166, 13.798]]}, "run_times": ["melt and quench of 2 cells with the learned potential PET-MAD, 64 runs (166 atoms): 2,081 to 5,269 s each on 4 vCPUs (AMD EPYC, Intel Xeon).", "r²SCAN relaxation, 128 runs (166 atoms): 111 to 739 s each on 16 vCPUs (AMD EPYC, Intel Xeon).", "HSE06 single point, 4 runs (166 atoms): 415 to 2,049 s each on 16 vCPUs (AMD EPYC, Intel Xeon)."]}